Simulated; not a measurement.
{"what": "the C 1s XPS line at a defect", "defect": "a dangling bond on C, backed by three Si (a C adatom over a second-layer C)", "place": "0.4 Å into the amorphous SiO₂ from interface 1, the Si face, (0001), of 4H-SiC under nitrided SiO₂", "stack": "nitrided SiO₂ on the polar faces of 4H-SiC", "series": ["XPS lines: the dangling bonds of one stack, in a stack of nitrided SiO₂ on the polar faces of 4H-SiC"], "model": "The clean cell has 283 atoms and is 11.1 × 11.1 Å in the plane. It repeats 15 Å of 4H-SiC and 12 Å of amorphous SiO₂, with no vacuum. In the plane the 4H-SiC has r²SCAN's lattice constant (a = 3.078 Å). The film is one small, fully bonded network of about 2.3 g/cm³, which stands in for the glass. It has five N atoms near interface 1, but its band edges and permittivity are taken as the pure oxide's. Interface 1 has six Si–O and five Si–N bonds to the film, with one C adatom on three Si. Interface 2 has three C–Si and three C–O bonds to the film, with eight threefold N atoms in place of C. The cell is one of 48 networks that were annealed by switching bonds under a model of springs, with three H atoms on chosen sorts of site. The learned potential PET-MAD relaxed the lowest, and r²SCAN chose among eight for a low energy, a clean gap, a small field in the channel and a usual density. The cell was aged until 47 anneals and pushes with PET-MAD proposed nothing that r²SCAN put 0.01 eV lower. r²SCAN then relaxed its atoms and its period. A real interface has many local structures, and this is only one.", "method": "XPS binding energies by ΔSCF in VASP 6.6.1, with plane waves to 420 eV and PAW potentials, in the screened hybrid HSE06, the meta-GGA r²SCAN and the GGA PBEsol, each self-consistent. A binding energy is the total energy with one core electron taken from one atom, less the ground state's, with the atoms held. The valence electrons relax about the hole. The hole is spherical and has no spin, and the other core electrons are frozen, so there are no multiplets, spin–orbit splittings, satellites or widths. The structures were relaxed beforehand in our DFT code's HSE06. The runs have the one k-point (¼, ¼, ¼). The electron leaves the cell, and the hole's periodic images are removed by this study's own solution of Komsa and Pasquarello's model, with the layers' calculated optical permittivities. That leaves a lone hole at its nearest interface, with the thick layer on each side going on for ever, and with any layer of under 8.5 Å between them as it is. No layer has free carriers. The defect has the lowest form that a search found near its site, from starts that were built by rule or proposed by learned potentials. It's named as it was built, and its bonds show what it became. Only a few of the added and near atoms have a hole. Most near ones were picked for a bond to an added atom or for the largest change of their potential in our DFT code, so they aren't typical. Each charge has the spin that a search for lower electronic states found in our DFT code, and keeps it with the hole. Of the charges that stayed at the defect, those given are up to three that HSE06 has lowest as the Fermi level crosses the gap of 4H-SiC, with the one at its top, and the neutral one of a bare O vacancy. None under −4 was tried, and those over +4 only for some impurities and added protons. The defect's own images are removed by that model too, with static permittivities, and its cell is lined up with the clean stack at the far atoms. The PAW files are C, H, N, O and Si_GW. VASP's warning from BRMIX comes once, as a charged cell's run starts from neutral atoms' densities, and is harmless there. Where mixing didn't settle, a run went on by direct minimisation, and any error from FEXCP is that first try's.", "known_errors": "Against measurements, this study's HSE06 values (r²SCAN's at metals) were off on average by 0.32 eV (28.4%) in 55 shifts of atoms at interfaces or defects (with the right sign in 50 of the 51 of 0.3 eV or more), 0.33 eV (12.1%) in 16 shifts between layers (with the right sign in 16 of the 16 of 0.3 eV or more) and 0.42 eV (42% of a typical shift of 1 eV) in 38 lines counted from another element's or from a metal's Fermi level. Our marks are 25% with nine right signs in ten for each of the first two groups, and 0.5 eV for the third. By those, the first misses. Without GeO₂'s values, whose miss led us to change Ge's PAW file, the first group was 0.29 eV (26.6%) off, and the first misses. 49 more measured values have no calculated one. A measured peak's assignment to a bonding is itself often inferred, and some were measured on another shell, as Ga's and Ge's 3d. As a test of the frozen core, HSE06's shifts between gas molecules were set against all-electron ΔSCF in PySCF: C 1s was, on average over 6 shifts, 0.09 eV (2%) off, mostly too large. In r²SCAN, a cell of twice the area moved six shifts in three clean stacks by up to 0.04 eV (4% of a shift of 1 eV), and a 4 × 4 mesh of k-points by up to 0.01. A shift between two layers includes this model's interface dipole. Its error can only be judged from the band offsets, which have the functional's own error too. Over this study's defects the size checks average 0.02, 0.03 and 0.07 eV at charges 0, ±1 and ±2 (about 9, 3 and 6% of the initial-state changes), though far-reaching forms have none. At ±3 and ±4, where few have one, the correction for the defect's images averages 0.4 eV (25%). No higher charge has one, so those are the least sure. ", "notes": ["An unpaired electron splits the lines of the atoms that it lies on, and the values are of the mean.", "No value is given where the far atoms' levels don't move as a lone hole would move them, so that its images can't be removed. That is so in PBEsol for C181 in charge 0."], "conventions": "A shift is positive where the binding energy is higher, and counts from a layer's mean line in the clean stack: C 1s from that of the 4H-SiC. A mean line is that of the layer's regular inner atoms, with their mean initial state and the mean screening of up to three of them. A shift's initial-state part is that of the core's Kohn–Sham level in the ground state, and its final-state part is the rest, which comes from how the hole is screened. Each binding energy is calculated as a difference from the same line in a gas, and put on an absolute scale by the measured C 1s at 290.91 eV in CH₄ (as given in Huang, J. Chem. Theory Comput., 20, 7990, 2024). A shift uses no measured value. The valence edge of 4H-SiC is its bulk's, at the layer's middle in the clean stack, in each functional's own bands, and a crystal's includes spin–orbit coupling. Its distance from this cell's last filled level is our DFT code's, with r²SCAN's for PBEsol. A measurement from the Fermi level is higher by that level's height over the edge. An IAO charge is an atom's charge in our DFT code's intrinsic atomic orbitals, in HSE06, without the hole. Atoms keep their numbers in the clean stack. A depth counts from the plane that divides two layers, which an interface's own atoms can lie on either side of. Interface 1 is the Si face, (0001), of 4H-SiC under nitrided SiO₂. Interface 2 is the C face, (000-1), of 4H-SiC under nitrided SiO₂. Added atoms follow the last. A change is an atom's binding energy with the defect, less its own in the clean stack. Places in Å count from the defect's centre, with z across the layers. A size check is what a cell of twice the area, relaxed again, would add to a line's initial-state part, going by the potential at that atom in our DFT code's HSE06. The values don't include it.", "mean_lines_of_the_clean_stack": [{"line": "C 1s", "layer": "4H-SiC", "inner_atoms": 60, "of_which_a_hole_counts_in_the_mean": 1, "shift_eV": "the zero", "C 1s binding energy from the valence edge of 4H-SiC, eV": {"HSE06": 281.51, "r²SCAN": 281.8, "PBEsol": 282.26}, "standard_deviation_of_their_initial_state_shifts_in_PBEsol_eV": 0.09, "slope_of_the_layer's_initial_state_shifts_along_z_in_PBEsol_eV_per_nm": -0.12, "part of the line that is screening by the other layers, in the continuum model, eV": 0.04}], "the_same_atoms_in_the_clean_stack": [{"atom": "C181", "place": "0.5 Å into the amorphous SiO₂ from interface 1", "bonds_angstrom": {"H182": 1.088, "Si166": 1.983, "Si178": 2.012, "Si168": 2.013}, "iao_charge": -0.79, "C 1s shift, eV": {"HSE06": 0.48, "r²SCAN": 0.48, "PBEsol": 0.39}, "parts_of_PBEsol's_shift_eV": {"initial_state": 0.58, "final_state": -0.19}}, {"atom": "C152", "place": "1.8 Å into the 4H-SiC from interface 1", "bonds_angstrom": {"Si137": 1.723, "Si168": 1.838, "Si178": 1.842, "Si166": 1.845}, "iao_charge": -1.12, "C 1s shift, eV": {"HSE06": -1.33, "r²SCAN": -1.29, "PBEsol": -1.23}, "parts_of_PBEsol's_shift_eV": {"initial_state": -1.41, "final_state": 0.18}}], "with_the_defect": [{"charge": "+1", "net_spin_moment_mu_B": 0, "Fermi levels at which our DFT code's HSE06 has it lowest of the charges that stayed at the defect, in eV over the valence edge of 4H-SiC where that layer comes nearest, in a gap of 3.13 eV": [0.0, 2.52], "place": "at interface 1", "new_bonds_angstrom": {"C152–C181": 1.67}, "atoms_with_a_hole": [{"atom": "C181", "which": "0.0 Å from the defect's centre", "place": "at interface 1", "bonds_angstrom": {"C152": 1.669, "Si178": 1.893, "Si166": 1.895, "Si168": 1.915}, "iao_charge": -0.65, "C 1s shift, eV": {"HSE06": 2.18, "r²SCAN": 2.12, "PBEsol": 1.99}, "parts_of_PBEsol's_shift_eV": {"initial_state": 2.29, "final_state": -0.3}, "change_eV": {"HSE06": 1.7, "r²SCAN": 1.64, "PBEsol": 1.59}, "parts_of_PBEsol's_change_eV": {"initial_state": 1.71, "final_state": -0.12}, "size_check_eV": -0.02}, {"atom": "C152", "which": "1.7 Å from the defect's centre", "place": "1.7 Å into the 4H-SiC from interface 1", "bonds_angstrom": {"C181": 1.669, "Si137": 1.782, "Si168": 1.87, "Si166": 1.884, "Si178": 1.892}, "iao_charge": -0.93, "C 1s shift, eV": {"HSE06": 0.91, "r²SCAN": 0.96, "PBEsol": 0.93}, "parts_of_PBEsol's_shift_eV": {"initial_state": 0.9, "final_state": 0.03}, "change_eV": {"HSE06": 2.23, "r²SCAN": 2.26, "PBEsol": 2.16}, "parts_of_PBEsol's_change_eV": {"initial_state": 2.31, "final_state": -0.15}, "size_check_eV": 0.01}], "near_atoms_angstrom": {"C181": [0.0, 0.0, 0.0], "C152": [0.02, 0.0, -1.67], "Si178": [-1.22, 1.18, -0.85], "Si166": [-0.41, -1.64, -0.85], "Si168": [1.64, 0.46, -0.87], "O282": [-1.44, 2.1, 1.94], "C151": [0.88, -2.94, -1.21], "C155": [2.12, 2.2, -1.29], "C160": [-2.95, 0.73, -1.36], "C159": [-2.12, -2.17, -1.38], "C153": [-0.85, 2.96, -1.27], "C154": [3.0, -0.73, -1.34], "Si137": [0.01, 0.01, -3.45], "Si171": [0.85, 3.41, -0.61], "Si175": [-3.42, -0.97, -0.77], "Si167": [2.62, -2.45, -0.68], "O268": [-3.42, -1.14, 0.86]}, "PBEsol's initial-state changes of the near atoms' lines, with no hole, eV": {"C181 1s": 1.71, "C152 1s": 2.31, "Si178 2p": 0.94, "Si166 2p": 0.97, "Si168 2p": 0.93, "O282 1s": 0.45, "C151 1s": 0.61, "C155 1s": 0.56, "C160 1s": 0.59, "C159 1s": 0.6, "C153 1s": 0.56, "C154 1s": 0.59, "Si137 2p": 1.24, "Si171 2p": 0.51, "Si175 2p": 0.53, "Si167 2p": 0.53, "O268 1s": 0.44}}, {"charge": "0", "net_spin_moment_mu_B": 1, "hirshfeld_spins_in_dft's_HSE06": {"C152": 0.11, "C181": 0.69}, "Fermi levels at which our DFT code's HSE06 has it lowest of the charges that stayed at the defect, in eV over the valence edge of 4H-SiC where that layer comes nearest, in a gap of 3.13 eV": [2.53, 3.13], "place": "0.4 Å into the amorphous SiO₂ from interface 1", "atoms_with_a_hole": [{"atom": "C181", "which": "0.0 Å from the defect's centre", "place": "0.4 Å into the amorphous SiO₂ from interface 1", "bonds_angstrom": {"Si166": 1.979, "Si178": 1.991, "Si168": 1.997}, "bond_angles_degrees": [85, 85, 86], "iao_charge": -0.7, "C 1s shift, eV": {"HSE06": 0.51, "r²SCAN": 0.43}, "change_eV": {"HSE06": 0.03, "r²SCAN": -0.05}, "size_check_eV": 0.0}, {"atom": "C152", "which": "2.2 Å from the defect's centre", "place": "1.8 Å into the 4H-SiC from interface 1", "bonds_angstrom": {"Si137": 1.736, "Si168": 1.843, "Si178": 1.85, "Si166": 1.851}, "iao_charge": -1.08, "C 1s shift, eV": {"HSE06": -1.07, "r²SCAN": -1.03, "PBEsol": -0.93}, "parts_of_PBEsol's_shift_eV": {"initial_state": -0.97, "final_state": 0.04}, "change_eV": {"HSE06": 0.25, "r²SCAN": 0.26, "PBEsol": 0.3}, "parts_of_PBEsol's_change_eV": {"initial_state": 0.43, "final_state": -0.13}, "size_check_eV": 0.0}], "near_atoms_angstrom": {"C181": [0.0, 0.0, 0.0], "Si166": [-0.38, -1.5, -1.23], "Si178": [-1.13, 1.08, -1.23], "Si168": [1.5, 0.42, -1.25], "C152": [0.0, 0.0, -2.23], "O282": [-1.48, 2.12, 1.57], "C151": [0.86, -2.91, -1.63], "C155": [2.09, 2.18, -1.7], "C153": [-0.87, 2.94, -1.68], "C160": [-2.94, 0.73, -1.77], "C159": [-2.11, -2.15, -1.79], "C154": [2.96, -0.71, -1.75], "Si211": [-0.13, 2.91, 2.05], "N189": [0.9, 3.46, 0.74], "O268": [-3.45, -1.13, 0.44], "Si171": [0.83, 3.41, -1.04], "Si167": [2.6, -2.43, -1.11]}, "PBEsol's initial-state changes of the near atoms' lines, with no hole, eV": {"C181 1s": 0.26, "Si166 2p": 0.05, "Si178 2p": 0.0, "Si168 2p": 0.01, "C152 1s": 0.43, "O282 1s": -0.08, "C151 1s": 0.03, "C155 1s": 0.0, "C153 1s": 0.0, "C160 1s": 0.02, "C159 1s": 0.02, "C154 1s": 0.02, "Si211 2p": -0.03, "N189 1s": -0.04, "O268 1s": -0.01, "Si171 2p": 0.0, "Si167 2p": 0.01}}], "agreement_of_the_functionals_on_the_changes": {"margin": 0.1, "all methods": {"on_each_atom's_sign": {"agree": 3, "disagree": 0, "too_close_to_tell": 1}, "on_each_pair's_order": {"agree": 6, "disagree": 0}}, "r²SCAN against HSE06": {"on_each_atom's_sign": {"agree": 3, "disagree": 0, "too_close_to_tell": 1}, "on_each_pair's_order": {"agree": 6, "disagree": 0}, "mean_difference": -0.025, "mean_absolute_difference_as_percent_of_the_mean_size": 4.3, "mean_absolute_difference_in_changes_between_atoms_as_percent_of_their_mean_size": 5.0}, "PBEsol against HSE06": {"on_each_atom's_sign": {"agree": 3, "disagree": 0}, "on_each_pair's_order": {"agree": 3, "disagree": 0}, "mean_difference": -0.0433, "mean_absolute_difference_as_percent_of_the_mean_size": 5.5, "mean_absolute_difference_in_changes_between_atoms_as_percent_of_their_mean_size": 8.1}}, "median minutes for one hole on 32 CPUs, with each functional starting from the last one's orbitals": {"PBEsol": 3.8, "r²SCAN": 5.0, "HSE06": 22.9}, "run_times": ["single points of the ground state in VASP, in PBEsol, then r²SCAN, then HSE06, 3 runs (282 to 283 atoms): 2,262 to 5,374 s each on 32 vCPUs (AMD EPYC).", "single points with a core hole in VASP, in PBEsol, then r²SCAN, then HSE06, 7 runs (282 to 283 atoms): 1,321 to 3,742 s each on 32 vCPUs (AMD EPYC, Intel Xeon).", "single points with a core hole in VASP, in PBEsol, then r²SCAN (282 atoms): 828 s on 32 vCPUs (Intel Xeon)."]}